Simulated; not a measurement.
{"formula": "SrPdRhO6", "space_group": "P312", "property": "electronic permittivity and Born charges", "method": {"name": "HSE06 perturbation theory, with the ions held, on the structure from r²SCAN, in its magnetic order", "program": "dft", "known_error": "In our tests of HSE06 on 15 magnetic insulators, beside four in which it gave no value or didn't finish, the electronic permittivity was typically 6% from the measured one, and no crystal's mean error was much over 10%, except in two compounds of Eu, whose values were 20 and 51% too high, but no tested crystal had a moment on a 4d or 5d metal."}, "notes": ["The indices and the reflectance, at normal incidence, hold well below the gap and above the vibrations, and the polarisability is by Clausius and Mossotti's relation. A single permittivity is a mean over directions, and the single index and the reflectance follow from the mean electronic permittivity. The principal indices are listed lowest first, and the birefringence is their spread.", "Tensors have x along a and y in the plane of a and b, and a Born tensor is that of the atom at its site's listed position, with a row for each direction of the field.", "The structure's stability wasn't tested in HSE06.", "The remaining notes are on the crystal's structure and ground state.", "r²SCAN can choose the wrong magnetic order, or give one to a crystal that really has none."], "caution": "Some of these results are doubtful; see the notes after them.", "values": {"electronic_permittivity": 10.6, "refractive_index": 3.25, "principal_refractive_indices": [2.194, 3.669, 3.669], "birefringence": 1.475, "reflectance_below_the_gap": 0.281, "electronic_polarisability_Å3_per_formula_unit": 22.6, "electronic_permittivity_tensor": [[13.5, 0, 0], [0, 13.5, 0], [0, 0, 4.81]], "born_charges_e": [{"site": "Sr", "mean": 2.95, "tensor": [[1.95, 0, 0], [0, 1.95, 0], [0, 0, 4.94]]}, {"site": "Pd", "mean": 5.47, "tensor": [[7.85, 0, 0], [0, 7.85, 0], [0, 0, 0.71]]}, {"site": "Rh", "mean": 7.27, "tensor": [[8.88, 0, 0], [0, 8.88, 0], [0, 0, 4.06]]}, {"site": "O", "mean": -2.62, "tensor": [[-1.01, 2.57, -0.26], [-0.53, -5.21, 1.62], [0.46, 0.56, -1.62]]}]}, "structure": {"cell": {"a": 5.173, "c": 5.366}, "sites": [["Sr", "1a", 0, 0, 0], ["Pd", "1d", "1/3", "2/3", 0.5], ["Rh", "1f", "2/3", "1/3", 0.5], ["O", "6l", 0.3755, 0.0073, 0.6998]], "relaxed_in": "r²SCAN", "starting_structure": "a calculated one from the Alexandria database"}, "ground_state": {"method": "r²SCAN", "program": "dft", "energy_above_hull_meV_per_atom": 72, "magnetic_order": "antiferromagnetic"}, "notes_on_the_results": {"notes": ["For one entry of the Born tensor of the site Pd, r²SCAN gives 5.20 e and HSE06 gives 7.85 e. So large a difference is rare in our runs, and either calculation's Born charges may be far off, as may any figure that rests on them.", "Where the gap without exact exchange is narrow or closed, as it is here, HSE06's electronic permittivity can be far off.", "The remaining notes are on the crystal's structure and ground state.", "Without a U, the gap in r²SCAN of a compound with moments on an open d shell can be several times too narrow.", "The ground state leaves out spin–orbit coupling, which is strong on Rh, and can change or remove the moments, and with them the order and any gap."]}, "run_times": {"this_property": ["HSE06 single point (18 atoms, 48 k-points, spin-polarised): 69 s on 16 vCPUs (Intel Xeon).", "HSE06 DFPT permittivity and Born charges with their ground state (18 atoms, 48 k-points, further k-points of its own for the field's response, spin-polarised): 11 min on 32 vCPUs (Intel Xeon).", "Together these used 6.1 vCPU-hours."]}}